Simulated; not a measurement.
{"formula": "Ga2Se3", "space_group": "I4_1md", "property": "effective masses", "method": {"name": "r²SCAN+rVV10 without spin–orbit coupling or phonons, as the bare bands' conductivity masses, averaged over each edge's carriers at 300 K", "program": "The DFT code and BoltzTraP2 26.3.1", "known_error": "In our tests against HSE06 with spin–orbit coupling, r²SCAN's mean masses were 8% off for the electrons of 12 semiconductors and 13% off for the holes of nine, which were mostly too light."}, "notes": ["A carrier's mass is the harmonic mean over directions.", "The distance to the next band is the least at one k-point, among the states within 0.1 eV of the edge.", "Spin–orbit coupling splits a degenerate valence top, and can make the holes' density-of-states mass lighter.", "Coordinates of k are in the reciprocal axes of the conventional cell.", "The remaining notes are on the crystal's structure and ground state.", "The gap in r²SCAN+rVV10 is typically 20 to 30% too narrow, by our tests."], "caution": "Some of these results are doubtful; see the notes after them.", "values": {"electron_mass_mₑ": 0.45, "electron_masses_by_direction_mₑ": {"in the ab plane": 0.44, "along c": 0.49}, "electron_density_of_states_mass_mₑ": 1.2, "effective_density_of_conduction_states_at_300_K_per_cm3": 3.3e+19, "conduction_bottom_at": "zone-boundary point k = (0.5, 0, 0.5)", "distance_to_the_next_conduction_band_eV": 0.13, "hole_mass_mₑ": 0.85, "hole_masses_by_direction_mₑ": {"in the ab plane": 0.65, "along c": 2.2}, "hole_density_of_states_mass_mₑ": 1.7, "effective_density_of_valence_states_at_300_K_per_cm3": 5.6e+19, "valence_top_at": "Γ", "distance_to_the_next_valence_band_eV": 0.0}, "structure": {"cell": {"a": 7.072, "c": 10.954}, "sites": [["Ga", "8b", 0, 0.2329, 0], ["Se", "4a", 0, 0, 0.6213], ["Se", "8b", 0, 0.2454, 0.2199]], "relaxed_in": "r²SCAN+rVV10", "starting_structure": "a calculated one from the Open Quantum Materials Database"}, "ground_state": {"method": "r²SCAN+rVV10", "program": "dft", "energy_above_hull_meV_per_atom": 27, "magnetic_order": "none"}, "notes_on_the_results": {"notes": ["Two bands meet at the valence top.", "HSE06 puts the conduction bottom at Γ, so the electrons' masses may differ from these.", "The remaining notes are on the crystal's structure and ground state.", "The crystal lies 27 meV per atom above another structure of this formula, a measured one (COD 2020137) in space group Cc."]}, "run_times": {"this_property": ["r²SCAN+rVV10 single point with band energies, 2 runs (10 atoms, 75 k-points): 15 s (bands at 1 k-point) and 23 s (bands at 27 k-points) on 4 vCPUs (AMD EPYC).", "r²SCAN+rVV10 single point with band energies, 5 runs (10 atoms, 75 k-points): from 24 s (bands at 141 k-points) to 52 s (bands at 320 k-points) on 16 vCPUs (AMD EPYC), summing to 2.8 min.", "BoltzTraP2, band interpolation and Boltzmann transport (10 atoms, 6 bands, 583 irreducible k-points): 12 s on 4 vCPUs (AMD EPYC).", "Together these used 48 vCPU-minutes."]}}